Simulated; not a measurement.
{"formula": "TlAgHgCl5", "space_group": "C2/c", "property": "magnetic ground state among collinear orders", "method": {"name": "r²SCAN+rVV10", "program": "dft", "known_error": "On oxides and halides that come out as metals without a U in our tests, it told rightly whether a magnet has a net moment or is an antiferromagnet in 25 of 44, and gave moments to 32 of 38 that have no magnetic order. Its competing phases and elements may have used any of our builds. Put on one zero, their energies agreed within 0.13 meV per atom in nine of ten, but about one magnetic run in fifty ended in another state."}, "notes": ["The moments are spins alone, and a site's is that within a sphere whose radius is about 0.4 of its atom's shortest bond.", "A label such as Cl3 counts that element's sites, in the structure's order.", "The values with spin–orbit coupling rest on a further run, with no atom moved and the spins started along c. All the others leave it out.", "Without a U, r²SCAN+rVV10 can turn an insulating oxide or halide with moments into a metal.", "r²SCAN+rVV10 can give a metal moments that are too large, or that the real one lacks, and can choose the wrong order."], "caution": "Some of these results are doubtful; see the notes after them.", "structure": {"cell": {"a": 7.981, "b": 12.804, "c": 9.278, "beta": 109.43}, "sites": [["Tl", "4e", 0, 0.3229, 0.25], ["Ag", "4a", 0, 0, 0], ["Hg", "4e", 0, 0.662, 0.25], ["Cl", "4e", 0, 0.0664, 0.25], ["Cl", "8f", 0.0855, 0.2167, 0.5794], ["Cl", "8f", 0.1825, 0.4655, 0.9512]], "relaxed_in": "r²SCAN+rVV10", "starting_structure": "a calculated one from the Alexandria database"}, "values": {"magnetic_order": "antiferromagnetic", "kind_of_order_is_decided_in_this_method": false, "net_moment_μB_per_formula_unit": 0.0, "site_moments_μB": {"Ag": [0.2, -0.2], "Cl3": [0.07, -0.07]}, "with_spin_orbit": {"sizes_of_spin_moments_μB": {"Ag": 0.21}}, "without_it_on_the_same_k_points": {"sizes_of_spin_moments_μB": {"Ag": 0.21}}, "list_of_orders": [{"order": "the ground state's order (spins opposed in all of the Ag–Ag pairs at 4.66 Å and none at 7.53 Å)", "energy_meV_per_magnetic_atom": -6.9}, {"order": "spins opposed in all of the Ag–Ag pairs at 4.66 Å and all at 7.53 Å", "energy_meV_per_magnetic_atom": -5.0}, {"order": "no moments", "energy_meV_per_magnetic_atom": 0}]}, "ground_state": {"method": "r²SCAN+rVV10", "program": "dft", "energy_above_hull_meV_per_atom": 84}, "notes_on_the_results": {"notes": ["By their coarse meshes of k-points, the list's energies can be several meV off.", "The magnetic order is undecided, since the lowest states are too close to rank with confidence. The values are for one of them. Spins are opposed in all of the Ag–Ag pairs at 4.64 Å. The spins form alternating (001) layers, 4.4 Å apart.", "This is the lowest state found from seven collinear starts. The list's distances and energies, per Ag, are from rougher runs with fewer k-points, on the structure relaxed from parallel spins. With the two compared states relaxed and with the full k-points, this state lies 2.3 meV per Ag below the state without moments."]}}